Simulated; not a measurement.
{"formula": "LaCr6S8", "space_group": "R-3", "property": "magnetic moments under pressure", "method": {"name": "r²SCAN, from cells of slightly less and more volume with the shape and atoms relaxed, at 0 K", "program": "dft", "known_error": "In our tests of r²SCAN on three strongly magnetic metals, the net moment's fall with pressure was within 12% of the measured one in two of them, but three times too small in YFe₂, and in 29 crystals whose d ln m/d ln V was 1 or more, another meta-GGA found no magnetic order in half, and typically differed by a factor of two in the rest."}, "notes": ["r²SCAN can give V, Cr or Mn moments that are too large, or that the real metal lacks, and may then make it far too soft. In one test, on ten metals in which a third or more of the atoms were of those elements and had at least 1 μB, three bulk moduli were 24 to 43% below the measured ones, and the rest within 18%.", "The remaining notes are on the crystal's structure and ground state.", "r²SCAN can give a metal moments that are too large, or that the real one lacks, and can choose the wrong order.", "r²SCAN's large moments on Cr made several metals' volumes over 5% too large in our tests.", "r²SCAN puts the magnetic metals Cr, Fe and Co too low in energy beside many of their compounds, so this crystal's energy above the hull may be too high."], "caution": "The crystal's structure or ground state is in some doubt; see the notes after the results.", "structure": {"cell": {"a": 9.191, "c": 11.4}, "sites": [["La", "3a", 0, 0, 0], ["Cr", "18f", 0.0218, 0.194, 0.3937], ["S", "6c", 0, 0, 0.2516], ["S", "18f", 0.0151, 0.3902, 0.2504]], "relaxed_in": "r²SCAN", "starting_structure": "a guess, made by putting other elements into another crystal's structure, and relaxing or resizing it with learned potentials"}, "values": {"log_moment_slope_with_log_volume": 0.54, "hydrostatic_bulk_modulus_GPa": 64.5}, "ground_state": {"method": "r²SCAN", "program": "dft", "energy_above_hull_meV_per_atom": 37, "magnetic_order": "antiferromagnetic"}, "notes_on_the_results": {"notes": ["With 2% less and more volume (steps of 0.02 in ln V), and the shape and atoms relaxed, in the same magnetic order, the pressure changes by +1.35 and −1.23 GPa, which is a bulk modulus of 64.5 GPa. Each 1% of volume changes a by 0.42% and c by 0.15%.", "The integral of the spin density's size, which is 1.39 μB per atom, changes by −1.12% when squeezed and by +1.05% when stretched, so d ln m/d ln V is 0.54.", "The remaining notes are on the crystal's structure and ground state.", "A non-collinear magnetic order, of which none was calculated, is likely to be lower.", "In its magnetic order, a distortion strains the crystal by up to 1.2% and shifts atoms by up to 0.08 Å, which is averaged out in the structure that is given.", "The ground state's bands, in r²SCAN, touch or overlap only slightly, and that functional can close a real gap."]}, "run_times": {"this_property": ["r²SCAN relaxation in a fixed cell, 9 runs (30 atoms, 210 k-points, spin-polarised): from 2.1 min (2 steps) to 5.5 min (5 steps) on 16 vCPUs (AMD EPYC), summing to 37 min."]}}